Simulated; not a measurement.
{"material": "amorphous Al₅₄Mg₂₄Si₁₇B₅ oxide", "nominal_atomic_percent": {"Al": 21.91, "B": 2.03, "Mg": 9.74, "O": 59.43, "Si": 6.9}, "how_its_cells_were_made": "The learned potential PET-MAD-S 1.6 cooled 6 melts of about 101 atoms (starting temperature 3400 to 3900 K) at 92 to 110 K/ps, with its pressure corrected to DFT's, to 45% of their starting temperature, and then to 300 K in a few ps. VASP, in r²SCAN+rVV10 without spin, then relaxed each glass's atoms and volume at 0 K. Springs kept the hot anions from pairing. So fast a quench leaves more disorder than a real glass has, and the composition may really crystallise or unmix.", "cell": "Number 3 of 6. One cell's values scatter about the glass's.", "atoms_in_the_cell": {"Al": 22, "B": 2, "Mg": 9, "O": 59, "Si": 7}, "structure": {"method": "A learned potential's quench, last relaxed in r²SCAN+rVV10 by our DFT code.", "cubic_cell_side_angstrom": 10.516, "positions_angstrom": {"Al": [[5.56, 3.54, 6.13], [9.09, 2.04, 2.48], [7.36, 0.73, 5.1], [2.23, 2.74, 9.7], [6.76, 0.13, 8.11], [4.58, 6.93, 1.27], [0.16, 6.93, 7.83], [1.49, 2.22, 2.12], [1.32, 6.79, 1.95], [8.06, 7.75, 7.63], [6.36, 3.96, 1.27], [7.08, 3.15, 8.67], [3.61, 4.43, 1.36], [7.66, 3.41, 4.22], [8.57, 9.69, 10.13], [2.05, 1.27, 6.6], [1.07, 8.71, 10.25], [2.76, 3.45, 4.43], [2.96, 9.84, 1.58], [4.17, 9.51, 9.69], [4.65, 9.57, 6.62], [8.35, 9.69, 2.54]], "B": [[7.57, 5.72, 5.57], [4.38, 1.71, 0.85]], "Mg": [[2.47, 5.78, 9.04], [9.54, 1.35, 7.61], [5.77, 9.68, 2.06], [7.72, 5.71, 9.48], [0.08, 3.01, 4.78], [4.49, 5.99, 5.77], [4.22, 1.65, 8.29], [9.52, 7.36, 4.48], [0.73, 9.81, 3.07]], "O": [[4.43, 6.62, 9.98], [10.42, 6.22, 1.13], [6.2, 10.43, 6.45], [0.61, 0.27, 6.82], [7.72, 1.55, 8.42], [1.47, 8.52, 1.5], [9.76, 8.49, 0.12], [9.75, 8.54, 7.16], [9.64, 0.3, 2.44], [8.85, 2.19, 0.74], [0.81, 6.83, 6.13], [1.91, 2.05, 5.04], [8.71, 0.18, 6.18], [10.35, 9.19, 4.69], [0.08, 2.9, 2.83], [8.96, 8.0, 2.61], [7.07, 10.22, 3.65], [4.14, 4.02, 5.28], [2.48, 9.82, 10.15], [8.71, 1.99, 4.27], [2.33, 2.33, 8.01], [9.09, 6.71, 8.55], [4.66, 8.28, 5.45], [3.92, 6.03, 7.59], [10.18, 2.79, 9.0], [5.12, 7.63, 2.92], [0.55, 5.1, 8.11], [9.87, 0.34, 9.65], [5.54, 3.04, 7.78], [4.44, 8.74, 0.8], [4.47, 8.55, 8.17], [5.31, 0.21, 9.09], [7.48, 9.78, 0.99], [6.52, 2.42, 5.2], [0.71, 6.76, 3.6], [3.53, 0.35, 6.8], [3.09, 9.18, 3.36], [8.38, 4.93, 4.79], [4.45, 0.55, 1.55], [6.86, 4.04, 10.13], [4.93, 2.89, 1.27], [10.04, 3.02, 6.59], [7.77, 6.64, 0.64], [8.32, 4.28, 8.03], [1.36, 7.48, 9.04], [5.21, 5.26, 1.62], [1.03, 2.15, 0.37], [3.09, 6.67, 4.53], [2.76, 3.4, 2.62], [7.48, 3.41, 2.51], [7.69, 9.26, 8.64], [2.92, 6.16, 1.68], [3.61, 1.78, 10.23], [6.5, 6.86, 8.21], [1.9, 0.58, 2.26], [7.99, 7.0, 5.88], [2.71, 4.29, 10.31], [6.32, 5.2, 5.89], [1.48, 4.6, 4.84]], "Si": [[4.91, 6.95, 8.48], [3.98, 8.02, 3.99], [9.93, 3.98, 7.87], [10.04, 1.83, 10.3], [10.05, 9.76, 6.15], [9.16, 7.22, 1.12], [1.53, 6.2, 4.87]]}}, "density": {"method": "The volume that VASP's r²SCAN+rVV10 gave after the learned potential's quench.", "known_error": "It was 4% from the measured density (root mean square) in 45 oxide glasses and dense films.", "g_per_cm3": 2.82}, "thermal_conductivity": {"method": "Calculated by the harmonic theory of Allen and Feldman, in r²SCAN+rVV10 without spin, by our plane-wave PAW DFT code. That relaxed the cell's atoms again at its volume, to 0.003 eV/Å, and found its force constants by perturbation theory, at 500 eV and Γ. They were interpolated to 4×4×4 wavevectors, with the long-ranged forces of the Born charges. A mode's diffusivity sums its couplings to the others by the heat flux, and we gave that sum's delta function a Gaussian's standard deviation of 1.5 meV, which is four spacings of the lower half of the modes. The modes have Bose–Einstein statistics, and the structure is frozen at every temperature. Anharmonicity, the long free paths of sound waves, any electrons' heat and a film's interfaces are left out.", "known_error": "It usually reads low, and it failed its check on films. For about 55 bulk oxide glasses at room temperature, it gave a median 0.8 of the measured value, and 0.65 to 1.1 for eight in ten. About a quarter of those were measured as diffusivities, which we multiplied by our own heat capacities. For 19 oxide and nitride films the median was 0.8 too, but that range was 0.5 to 1.6, and it predicted the changes between one laboratory's films no better than assuming none. In–Zn and In–Ga–Zn oxides read 0.45 to 0.75, and no oxide of Hf or Zr could be checked. Other temperatures are nearly unchecked, and the cold values can be much lower still, as Si₃N₄'s was at 100 K.", "at_300_k_w_per_m_k": 1.24, "along_x_y_and_z_at_300_k_w_per_m_k": [1.21, 1.18, 1.34], "by_temperature_w_per_m_k": {"100 K": 0.527, "150 K": 0.804, "200 K": 1.0, "250 K": 1.14, "300 K": 1.24, "400 K": 1.37, "500 K": 1.44, "600 K": 1.49}}, "dielectric_response": {"method": "Perturbation theory in r²SCAN+rVV10 by our DFT code, on a shifted 2×2×2 mesh, with the ions' part from the harmonic modes at Γ. One soft mode can dominate that part in a cell.", "known_error": "These weren't themselves checked against measurements. In 356 oxide cells both constants were a median 2% above those of a method in VASP, whose static constant erred by about 25% against measured oxides. That one was 1.6 to 1.8 times too high for five of nine films with much La or Zr, and only 0.4 to 0.6 of the four highest measured constants, those of Nb₂O₅, SrTa₂O₆, LaLuO₃ and a bismuth borate.", "electronic_dielectric_constant": 2.6, "static_dielectric_constant": 7.01, "mean_born_charges_e": {"Al": 2.69, "B": 2.12, "Mg": 2.02, "O": -1.74, "Si": 3.04}}, "run_times": ["r²SCAN+rVV10 relaxation, perturbation theory with a field and Allen–Feldman sums in our DFT code (99 atoms): 344 s on 16 vCPUs (AMD EPYC)."]}